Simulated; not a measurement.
{"title": "PF₃ breaking its P–F bond, on bare GaAs(110)", "sort": "an etchant's dissociation", "process": "chemical etching, by neutral molecules or atoms in a vacuum, with no ions, light or solvent", "equation": "the surface + PF₃(g) → F (on 1 Ga) + PF₂ (on 1 As)", "notation": "A star marks an atom that is bound to the rest of the solid, a dot a dangling bond, and (g) one molecule or atom in the gas.", "surface": "bare GaAs(110).", "molecules": ["PF₃, phosphorus trifluoride"], "series": [{"series": "A molecule breaks one of its bonds on a bare surface (the surface: bare GaAs(110))", "what_changes": "the etchant", "here": "PF₃"}, {"series": "A molecule breaks one of its bonds on a bare surface (the etchant: PF₃)", "what_changes": "the surface and its site", "here": "bare GaAs(110)"}], "method": {"slab": "The slab was cut from the bulk crystal, with 5 atomic layers and a bare, relaxed back. The lowest 2 are held. For this record DFT relaxed all but the 24 held atoms of the slab's 60 (Ga₃₀As₃₀), in a periodic cell of 11.98 by 11.30 Å at 90° (1.35 nm²) that is 25 Å high. The cell's sides and the held atoms' places were set beforehand, with our DFT code, another plane-wave PAW code.", "dft": "Plane-wave PAW DFT in VASP 6.6.1, with a cutoff of 500 eV, a 2×2 mesh of k-points shifted from Γ by 0.5 and 0.5 of a step, Gaussian smearing of 0.01 eV and a dipole correction. Each gas is one molecule in a box, at the same cutoff. The PAW datasets are VASP's As_GW, As_d, F_GW_new, Ga_d and P_h, whose projectors are applied in real space on slabs. Of an element's two, the one with the d shell as valence is for its atoms in the bonds that the search named, those that leave, those bound to N, O or F before the step, and a gas's. Structures were converged on r²SCAN+rVV10's own forces, to 0.045 eV/Å unless a doubt says otherwise, by our optimiser, in which a learned potential only chooses the next point. Each energy is then a single point from a fresh start, with its total moment held at a whole number. Where a closed shell on a slab had orbitals that polarise easily, or a narrow gap, a start with opposed moments was tried too, and a triplet if that won, if the gap was narrow or, in r²SCAN+rVV10, if one atom had filled and empty levels close together. A molecule with a small gap was tried at other total moments. Other methods began from r²SCAN+rVV10's moments, and on a slab kept an open shell's total. The lowest state is given, and that search can miss a lower one. The values in HSE06-D3(BJ), rev-vdW-DF2 and RPBE are such single points on r²SCAN+rVV10's structures, and not those methods' own minima or saddles. RPBE has no dispersion term, so can put a state that dispersion binds, as it does a large adsorbed molecule, far too high. Short launches in RPBE start each run, seed its spins, and print the charges of r²SCAN+rVV10's orbitals, which they then hold still. Their energies and forces, of which VASP can warn, aren't used. HSE06's exact exchange is on VASP's coarser grid (PRECFOCK = Fast), which by an estimate puts about 1% of such cases off by 0.02 to 0.05 eV, or over 10% of a small value.", "search": "Paths were searched with the potential PET-MAD (PET-MAD-S 1.6, learned from r²SCAN without spin), with D3(BJ) added. From 4 choices of reacting atoms it relaxed 112 poses with the bonds half made, tried to climb from 20 of them to saddles, and drove the bonds from 10 other starts, and found 16 paths, repeats included. The choices were of these sorts: with only F drawn to Ga; with F drawn to Ga and P to As; with F drawn to Ga and P to Ga. 6 of the lowest paths were then tried in DFT. The record gives one that runs downhill from the gas if there is one, and otherwise the lowest, preferring those without side reactions. Each saddle has a negative curvature in DFT, and was followed down on both sides. A lower path, or another reaction altogether, may exist. Any barrier between the gas and the path's start wasn't searched for in DFT. Beside those counts, a second search from 40 new starts, with another learned potential, offered DFT two further paths. The lowest product was sought from poses of the whole gas, and then by 200 relaxations in another learned potential, with the fragments set down at random sites or as in like cases' products. DFT relaxed 4 of the forms that those searches gave. The times that are listed leave out those searches' runs on the potentials.", "zero_point_terms": "They are harmonic, from the vibrations of 12 atoms at and around the reacting bonds, with all the others held. DFT's are from central differences of 0.03 Å, which soften the turning of an X–H, so that a free H₂'s or HF's reads up to about 200i cm⁻¹. "}, "known_errors": ["This sort of step hasn't been checked against measurements. Where 17 saddles from the same search were set against experiments, mostly for small molecules on silicon and metals, r²SCAN+rVV10's energy from the gas was off by 0.38 eV on average (70% of their mean size), and too low in 16. These checks, and any counts of repeated searches, are from calculations in our DFT code, another code. The quickest 26 of 28 steps that were searched afresh in both codes had the same sort of outcome, though in one a search found only a part of the path. Their r²SCAN+rVV10 barriers and other energies differed by a mean 0.018 eV (under 2%), and by at most 0.05 eV but for two reaction energies (0.13 and 0.28 eV), whose searches probably found different products. The other 2 weren't compared.", "In a random 44 steps with a whole barrier, a harder search from another seed moved that by a mean 0.04 eV (3%), and lowered no highest saddle by over 0.05 eV, but in two it found only a barrier 0.3 or 0.5 eV (5 or 48%) higher. Of eight with a partial or stray path, it lowered one by 1.05 eV (75% of those barriers' mean). Of 11 with no barrier, it gave a saddle in one. ", "Energies are electronic ones, extrapolated to no smearing, with no zero-point, thermal or entropy terms and no spin–orbit coupling. They hold for this slab and coverage, and the slab's size wasn't varied for this case.", "The usual search tries only some starts, at nearby pairs of sites, so for a dissociation it can miss a much easier route, such as an attack from another side or by a farther atom."], "reacting_bonds": {"mechanism_searched": "One P–F bond parts. The halves were drawn towards open atoms of the surface, but are free to end anywhere, or to part further.", "site_and_mechanism": "with F drawn to Ga and P to As", "bonds_to_break": ["F62–P61"], "pairs_that_the_search_drew_together": ["Ga49–F62", "As56–P61"]}, "outcome": "One saddle was found on the path. The lowest product found with no other bond of the gas parted is another form of F (on 1 Ga) + PF₂ (on 1 As).", "values": [{"quantity": "barrier", "definition": "The energy of the saddle less that of the path's start.", "eV": {"r²SCAN+rVV10": 0.71, "HSE06-D3(BJ)": 0.75, "rev-vdW-DF2": 0.56, "RPBE": 0.78}, "agreement": "The slab's 3 methods with dispersion span 0.19 eV, or 27% of r²SCAN+rVV10's value.", "zero_point_term_to_add_eV": {"r²SCAN+rVV10": -0.04}}, {"quantity": "saddle's energy from the gas", "definition": "The energy of the saddle less that of the reactants apart. It's negative where the saddle lies below the gas's level.", "eV": {"r²SCAN+rVV10": 0.17, "HSE06-D3(BJ)": 0.18, "rev-vdW-DF2": 0.22, "RPBE": 0.94}, "agreement": "The slab's 3 methods with dispersion agree on the sign, and span 0.05 eV, or 29% of r²SCAN+rVV10's value. RPBE, without dispersion, has the same sign as r²SCAN+rVV10.", "zero_point_term_to_add_eV": {"r²SCAN+rVV10": 0.0}}, {"quantity": "reverse barrier", "definition": "The energy of the saddle less that of the path's end.", "eV": {"r²SCAN+rVV10": 0.32, "HSE06-D3(BJ)": 0.31, "rev-vdW-DF2": 0.33, "RPBE": 0.44}, "agreement": "The slab's 3 methods with dispersion span 0.02 eV, or 6% of r²SCAN+rVV10's value.", "zero_point_term_to_add_eV": {"r²SCAN+rVV10": 0.0}}, {"quantity": "largest rise", "definition": "Each method's own largest rise from one state to a later one, between the reactants and the products, among the states that it calculated. In r²SCAN+rVV10 it's from the path's start to the saddle.", "eV": {"r²SCAN+rVV10": 0.71, "HSE06-D3(BJ)": 0.75, "rev-vdW-DF2": 0.56, "RPBE": 0.94}, "agreement": "The slab's 3 methods with dispersion span 0.19 eV, or 27% of r²SCAN+rVV10's value.", "zero_point_term_to_add_eV": {"r²SCAN+rVV10": -0.04}}, {"quantity": "adsorption energy", "definition": "The energy of the path's start less that of the reactants apart. It's negative where the gas binds, before it reacts. Only places near the reacting sites were searched.", "eV": {"r²SCAN+rVV10": -0.54, "HSE06-D3(BJ)": -0.57, "rev-vdW-DF2": -0.34, "RPBE": 0.15}, "agreement": "The slab's 3 methods with dispersion agree on the sign, and span 0.23 eV, or 43% of r²SCAN+rVV10's value. RPBE, without dispersion, has the opposite sign to r²SCAN+rVV10.", "zero_point_term_to_add_eV": {"r²SCAN+rVV10": 0.03}}, {"quantity": "reaction energy", "definition": "The energy of the path's end less that of the reactants apart. It's negative where the step releases energy. The product is the minimum in which this path ends, and may not be the lowest.", "eV": {"r²SCAN+rVV10": -0.15, "HSE06-D3(BJ)": -0.13, "rev-vdW-DF2": -0.11, "RPBE": 0.5}, "agreement": "The slab's 3 methods with dispersion agree on the sign, and span 0.04 eV, or 27% of r²SCAN+rVV10's value. RPBE, without dispersion, has the opposite sign to r²SCAN+rVV10.", "zero_point_term_to_add_eV": {"r²SCAN+rVV10": 0.0}}, {"quantity": "reaction energy to the lowest product found", "definition": "The energy of the same bond's splitting, to the lowest product of a separate search over sites and conformers, which a learned potential proposed and DFT relaxed. No path to that product was calculated. This case's series take this value. In it P61 is bonded to F63, F64 and As55; F62 is bonded to Ga49.", "eV": {"r²SCAN+rVV10": -0.34, "HSE06-D3(BJ)": -0.4, "rev-vdW-DF2": -0.26, "RPBE": 0.31}, "agreement": "The slab's 3 methods with dispersion agree on the sign, and span 0.14 eV, or 41% of r²SCAN+rVV10's value. RPBE, without dispersion, has the opposite sign to r²SCAN+rVV10."}], "rate_constants": {"about": "log₁₀ of rates in s⁻¹ over one saddle at one site, by harmonic transition-state theory. Each takes its method's energies, and r²SCAN+rVV10's quantum vibrations of the atoms that the zero-point terms cover, with those under 50 cm⁻¹ raised to that. The spread is that of the methods with dispersion. It isn't the whole error, since tunnelling, other paths, anharmonic motion and the other atoms' entropy are left out. None is given where a barrier is too low for the theory, or from a molecule that the method binds by under 3kT. They haven't been checked against measurements, and aren't rates of growth or etching.", "tables": [{"of": "From the gas over the saddle. It's for a free site and an ideal gas at 1 Torr, and holds while adsorbed molecules mostly desorb again. None is given where they would mostly fill the site.", "rates": [{"celsius": 25, "log10_per_second": {"r²SCAN+rVV10": -2.2, "HSE06-D3(BJ)": -2.4, "rev-vdW-DF2": -3.1, "RPBE": -15.1}, "spread_in_decades": 0.9}, {"celsius": 250, "log10_per_second": {"r²SCAN+rVV10": -0.6, "HSE06-D3(BJ)": -0.8, "rev-vdW-DF2": -1.1, "RPBE": -8.0}, "spread_in_decades": 0.5}, {"celsius": 600, "log10_per_second": {"r²SCAN+rVV10": 0.4, "HSE06-D3(BJ)": 0.3, "rev-vdW-DF2": 0.1, "RPBE": -4.0}, "spread_in_decades": 0.3}]}, {"of": "From the path's start over the saddle. The molecule can desorb instead, so this doesn't rank gases by how readily they react.", "rates": [{"celsius": 25, "log10_per_second": {"r²SCAN+rVV10": 0.8, "HSE06-D3(BJ)": 0.0, "rev-vdW-DF2": 3.3, "RPBE": null}, "spread_in_decades": 3.3}, {"celsius": 250, "log10_per_second": {"r²SCAN+rVV10": 5.7, "HSE06-D3(BJ)": 5.3, "rev-vdW-DF2": 7.1, "RPBE": null}, "spread_in_decades": 1.8}, {"celsius": 600, "log10_per_second": {"r²SCAN+rVV10": 8.4, "HSE06-D3(BJ)": 8.1, "rev-vdW-DF2": 9.2, "RPBE": null}, "spread_in_decades": 1.1}]}, {"of": "Backwards from the path's end over the saddle.", "rates": [{"celsius": 25, "log10_per_second": {"r²SCAN+rVV10": 6.9, "HSE06-D3(BJ)": 7.1, "rev-vdW-DF2": 6.7, "RPBE": 5.0}, "spread_in_decades": 0.4}, {"celsius": 250, "log10_per_second": {"r²SCAN+rVV10": 9.3, "HSE06-D3(BJ)": 9.4, "rev-vdW-DF2": 9.2, "RPBE": 8.2}, "spread_in_decades": 0.2}, {"celsius": 600, "log10_per_second": {"r²SCAN+rVV10": 10.5, "HSE06-D3(BJ)": 10.6, "rev-vdW-DF2": 10.5, "RPBE": 9.9}, "spread_in_decades": 0.1}]}]}, "states": {"about": "All of these are r²SCAN+rVV10's, unless a key names another method. An atom's number is its place in the cell, and a bonded neighbour is any atom within about 1.3 times the sum of the covalent radii, which at a saddle can be a mere contact. Energies count from the surface before the step, with any arriving gas far away. An imaginary wavenumber is from DFT's curvature along a direction that the optimiser's model gave, so its size is roughly a lower limit. A slab's gap and edges are those of the whole thin slab at its k-points, surface states and underside included, so they aren't the material's own. Those points omit Γ, so they can overstate even the slab's gap, and serve only to compare states. Where a molecule has no bound empty level, its LUMO is a state of its box. The dipole is the whole cell's, and is positive where its positive end is on top. Bader's charges are from VASP's smooth valence density, in basins that critic2 found, and in tests lay up to 0.23 e from those of our DFT code (about 6% of Si's, and 10% of H's). ", "in_order": [{"state": "the surface before the step", "is": "a minimum", "bonded_neighbours_Å": {"Ga49": "As43 2.42, As59 2.42, As55 2.42", "As56": "Ga52 2.42, Ga50 2.42, Ga39 2.47"}, "bader_charges_e": {"Ga49": 0.65, "As56": -0.6}, "gap_eV": {"r²SCAN+rVV10": 1.69, "HSE06-D3(BJ)": 2.03}, "band_edges_from_the_vacuum_eV": {"r²SCAN+rVV10": {"highest_filled": -5.54, "lowest_empty": -3.86}, "HSE06-D3(BJ)": {"highest_filled": -5.7, "lowest_empty": -3.67}}, "dipole_e_Å": 0.0}, {"state": "the arriving gas", "is": "a molecule of PF₃", "lengths_Å": {"F62–P61": 1.57}, "bonded_neighbours_Å": {"P61": "F62 1.57, F63 1.57, F64 1.57", "F62": "P61 1.57"}, "bader_charges_e": {"P61": 2.4, "F62": -0.8}, "homo_lumo_gap_eV": {"r²SCAN+rVV10": 7.1, "HSE06-D3(BJ)": 8.04}}, {"state": "the path's start", "is": "a minimum", "energy_eV": -0.54, "lengths_Å": {"F62–P61": 1.55, "Ga49–F62": 3.38, "As56–P61": 3.96}, "bonded_neighbours_Å": {"Ga49": "As43 2.42, As59 2.45, As55 2.45, P61 2.64", "As56": "Ga50 2.42, Ga52 2.42, Ga39 2.47", "P61": "F64 1.55, F63 1.55, F62 1.55, Ga49 2.64", "F62": "P61 1.55"}, "bader_charges_e": {"Ga49": 0.67, "As56": -0.63, "P61": 2.41, "F62": -0.79, "sum over the atoms from the gas": 0.02}, "gap_eV": {"r²SCAN+rVV10": 1.69, "HSE06-D3(BJ)": 2.04}, "dipole_e_Å": 0.09, "other_bonds_since_the_reactants": "Ga49–P61 formed"}, {"state": "the saddle", "is": "a saddle", "energy_eV": 0.17, "lengths_Å": {"F62–P61": 2.47, "Ga49–F62": 1.84, "As56–P61": 2.38}, "bonded_neighbours_Å": {"Ga49": "F62 1.84, As59 2.44, As55 2.45, As43 2.53", "As56": "P61 2.38, Ga50 2.45, Ga52 2.46, Ga39 2.53", "P61": "F63 1.58, F64 1.59, As56 2.38", "F62": "Ga49 1.84"}, "bader_charges_e": {"Ga49": 1.01, "As56": -0.6, "P61": 1.78, "F62": -0.74, "sum over the atoms from the gas": -0.57}, "gap_eV": {"r²SCAN+rVV10": 1.65, "HSE06-D3(BJ)": 2.01}, "dipole_e_Å": -0.23}, {"state": "the path's end", "is": "a minimum", "energy_eV": -0.15, "lengths_Å": {"F62–P61": 2.64, "Ga49–F62": 1.83, "As56–P61": 2.41}, "bonded_neighbours_Å": {"Ga49": "F62 1.83, As43 2.46, As55 2.46, As59 2.48", "As56": "P61 2.41, Ga50 2.46, Ga52 2.47, Ga39 2.51", "P61": "F64 1.59, F63 1.60, As56 2.41", "F62": "Ga49 1.83"}, "bader_charges_e": {"Ga49": 1.02, "As56": -0.57, "P61": 1.73, "F62": -0.76, "sum over the atoms from the gas": -0.66}, "gap_eV": {"r²SCAN+rVV10": 1.67, "HSE06-D3(BJ)": 2.03}, "dipole_e_Å": -0.11}]}, "structures": {"about": "Positions in Å of the reacting groups and the atoms that hold them, with the vacuum along +z. The minima and saddles are r²SCAN+rVV10's. The slab is periodic in its plane, so two bonded atoms may be printed a cell apart.", "the path's start": "Ga39 5.98 -2.86 12.30; As43 4.00 -1.42 12.23; Ga49 4.01 0.30 13.93; Ga50 3.98 -5.25 13.80; Ga52 7.99 -5.24 13.80; As55 6.01 1.61 14.46; As56 5.98 -4.07 14.46; As59 2.00 1.59 14.49; P61 4.34 -0.93 16.24; F62 3.97 0.14 17.31; F63 3.66 -2.16 16.89; F64 5.81 -1.19 16.66", "the saddle": "Ga39 5.95 -2.79 12.20; As43 3.99 -1.33 12.37; Ga49 3.97 0.36 14.26; Ga50 3.82 -5.39 13.73; Ga52 8.23 -5.38 13.78; As55 6.01 1.71 14.49; As56 6.01 -4.39 14.17; As59 1.94 1.70 14.48; P61 5.15 -2.68 15.60; F62 3.99 -0.52 15.87; F63 5.37 -3.27 17.04; F64 6.41 -1.72 15.59", "the path's end": "Ga39 5.95 -2.73 12.17; As43 3.97 -1.36 12.22; Ga49 4.04 0.14 14.16; Ga50 3.79 -5.34 13.78; Ga52 8.16 -5.33 13.79; As55 5.98 1.62 14.50; As56 5.96 -4.26 14.17; As59 2.04 1.56 14.52; P61 5.97 -2.98 16.21; F62 4.20 -1.19 15.41; F63 7.12 -3.85 16.89; F64 6.93 -1.81 15.72"}, "run_times": ["search for the step's paths with the learned potential PET-MAD and D3(BJ) (64 atoms): 1,689 s on 16 vCPUs (AMD EPYC).", "starts for a second search with the learned potential PET-MAD and D3(BJ) (64 atoms): 178 s on 8 vCPUs (AMD EPYC).", "searches for saddles and their ends with a learned potential, and not DFT (64 atoms): 47 s on one shared H100.", "single points on a second search's paths with the learned potential PET-MAD and D3(BJ) (64 atoms): 38 s on 4 vCPUs (AMD EPYC).", "r²SCAN+rVV10 relaxation in VASP, with the learned potential PET-MAD choosing the steps, 9 runs (60 to 64 atoms): 639 to 7,495 s each on 32 vCPUs (AMD EPYC, Intel Xeon).", "r²SCAN+rVV10 single point in VASP, after a rough start in RPBE, 11 runs (60 to 64 atoms): 389 to 742 s each on 32 vCPUs (AMD EPYC, Intel Xeon).", "r²SCAN+rVV10 relaxation of a molecule in VASP, with the learned potential PET-MAD choosing the steps (4 atoms): 199 s on 8 vCPUs (Intel Xeon).", "r²SCAN+rVV10 single point of a molecule in VASP, after a rough start in RPBE (4 atoms): 167 s on 8 vCPUs (AMD EPYC).", "r²SCAN+rVV10 search for saddles and their ends in VASP, with the learned potential PET-MAD choosing the steps (64 atoms): 16,812 s on 32 vCPUs (AMD EPYC).", "rev-vdW-DF2 single point in VASP, after a rough start in RPBE, 5 runs (60 to 64 atoms): 261 to 1,019 s each on 32 vCPUs (AMD EPYC, Intel Xeon).", "RPBE single point in VASP, after a rough start in RPBE, 5 runs (60 to 64 atoms): 190 to 590 s each on 32 vCPUs (AMD EPYC).", "HSE06-D3(BJ) single point in VASP, after a rough start in RPBE, 5 runs (60 to 64 atoms): 2,071 to 3,028 s each on 32 vCPUs (AMD EPYC, Intel Xeon).", "rev-vdW-DF2 single point of a molecule in VASP, after a rough start in RPBE (4 atoms): 34 s on 8 vCPUs (AMD EPYC).", "RPBE single point of a molecule in VASP, after a rough start in RPBE (4 atoms): 20 s on 8 vCPUs (AMD EPYC).", "HSE06-D3(BJ) single point of a molecule in VASP, after a rough start in RPBE (4 atoms): 28 s on 8 vCPUs (AMD EPYC).", "r²SCAN+rVV10 force constants by finite differences in VASP, 4 runs (60 to 64 atoms): 8,796 to 16,414 s each on 32 vCPUs (AMD EPYC).", "r²SCAN+rVV10 force constants by finite differences in VASP (4 atoms): 601 s on 8 vCPUs (AMD EPYC)."]}